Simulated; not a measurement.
{"formula": "AgBi5S8", "space_group": "F-43m", "property": "effective masses", "method": {"name": "r²SCAN+rVV10 without spin–orbit coupling or phonons, as the bare bands' conductivity masses, averaged over each edge's carriers at 300 K", "program": "The DFT code and BoltzTraP2 26.3.1"}, "notes": ["The distance to the next band is the least at one k-point, among the states within 0.1 eV of the edge.", "Spin–orbit coupling on its heavy atoms can change the masses markedly.", "Coordinates of k are in the reciprocal axes of the conventional cell.", "The remaining notes are on the crystal's structure and ground state.", "r²SCAN+rVV10 puts Cu's and Ag's filled d levels too high, so such a compound's gap is typically 0.6 to 1.1 eV too narrow, and can close.", "With spin–orbit coupling a gap in r²SCAN+rVV10 is usually too narrow, so it needn't be nearer the real one than the gap without."], "caution": "Some of these results are doubtful; see the notes after them.", "structure": {"cell": {"a": 11.561}, "sites": [["Ag", "4a", 0, 0, 0], ["Bi", "4c", 0.25, 0.25, 0.25], ["Bi", "16e", 0.6295, 0.6295, 0.6295], ["S", "16e", 0.3829, 0.3829, 0.3829], ["S", "16e", 0.87, 0.87, 0.87]], "relaxed_in": "r²SCAN+rVV10", "starting_structure": "a calculated one from the Alexandria database"}, "values": {"electron_mass_mₑ": 0.47, "electron_density_of_states_mass_mₑ": 1.5, "effective_density_of_conduction_states_at_300_K_per_cm3": 4.7e+19, "conduction_bottom_at": "L", "distance_to_the_next_conduction_band_eV": 0.33, "hole_mass_mₑ": 3.1, "hole_density_of_states_mass_mₑ": 10, "effective_density_of_valence_states_at_300_K_per_cm3": 8.3e+20, "valence_top_at": "near k = (0.6, 0.5, 0)", "distance_to_the_next_valence_band_eV": 0.07}, "ground_state": {"method": "r²SCAN+rVV10", "program": "dft", "energy_above_hull_meV_per_atom": 65, "magnetic_order": "none"}, "notes_on_the_results": {"notes": ["HSE06 puts the conduction bottom at X, so the electrons' masses may differ from these.", "With spin–orbit coupling the conduction bottom is at Γ, so the electrons' masses may differ from these."], "on_the_method": {"known_error": "We have no test on bands as narrow as its holes', whose masses depend strongly on the functional, and whose real carriers often hop as small polarons."}}, "run_times": {"this_property": ["r²SCAN+rVV10 single point with band energies, 2 runs (14 atoms, 3×3×3 k-mesh): 7 s (bands at 1 k-point) and 16 s (bands at 10 k-points) on 4 vCPUs (AMD EPYC).", "r²SCAN+rVV10 single point with band energies, 5 runs (14 atoms, 3×3×3 k-mesh): from 16 s (bands at 71 k-points) to 41 s (bands at 320 k-points) on 16 vCPUs (AMD EPYC), summing to 2.4 min.", "BoltzTraP2, band interpolation and Boltzmann transport (14 atoms, 8 bands, 317 irreducible k-points): 6 s on 4 vCPUs (AMD EPYC).", "Together these used 40 vCPU-minutes."]}}